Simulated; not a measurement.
{"formula": "SbNSe", "space_group": "P2_1/c", "property": "band gap", "method": {"name": "HSE06, without phonons or spin–orbit coupling, but for the values that name the coupling", "program": "dft", "known_error": "In our tests on 150 semiconductors to which it gave 1 to 4 eV, HSE06 missed the measured gap by 0.3 eV on average, and was up to about 1 eV too narrow in ionic ones."}, "notes": ["HSE06's band edges were sought on its k-mesh, at points where the ground state's bands lie at or near their edges, and where its own levels pointed to a narrower gap. So a place that symmetry doesn't fix is usually taken from those bands, and is only rough.", "The change that spin–orbit coupling makes to the gap is from HSE06 made self-consistent with it.", "In our tests on 16 gaps under 4 eV, HSE06 with the coupling was 0.2 eV narrower than measured on average, and it can be 1 eV narrower in an ionic crystal.", "Coordinates of k are in the reciprocal axes of the conventional cell."], "structure": {"cell": {"a": 8.624, "b": 5.046, "c": 8.933, "beta": 98.01}, "sites": [["Sb", "4e", 0.0934, 0.1711, 0.4165], ["N", "4e", 0.4947, 0.1062, 0.0108], ["Se", "4e", 0.171, 0.6919, 0.7288]], "relaxed_in": "r²SCAN+rVV10", "starting_structure": "a calculated one from the Open Quantum Materials Database"}, "values": {"band_gap_eV": 1.77, "gap_type": "indirect", "valence_top_at": "zone-boundary point k = (0, 0.5, 0.5)", "conduction_bottom_at": "Γ", "least_direct_gap_eV": 2.17, "least_direct_gap_at": "near k = (0.5, 0.25, 0)", "band_gap_with_spin_orbit_eV": 1.66, "least_direct_gap_with_spin_orbit_eV": 2.13}, "ground_state": {"method": "r²SCAN+rVV10", "program": "dft", "energy_above_hull_meV_per_atom": 90, "band_gap_eV": 1.37, "band_gap_with_spin_orbit_eV": 1.27, "magnetic_order": "none"}, "run_times": {"this_property": ["HSE06 single point with band energies (12 atoms, 48 k-points, bands at 6 k-points): 20 s on 32 vCPUs (AMD EPYC).", "HSE06 single point with band energies (12 atoms, 12 k-points, bands at 2 k-points): 13 s on 16 vCPUs (AMD EPYC).", "HSE06+SOC single point with band energies (12 atoms, 12 k-points, bands at 2 k-points): 40 s on 32 vCPUs (AMD EPYC).", "Together these used 35 vCPU-minutes."]}}